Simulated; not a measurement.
{"formula": "NaYbP2S6", "space_group": "P-1", "property": "magnetic moments under pressure", "method": {"name": "r²SCAN, from cells of slightly less and more volume with the shape and atoms relaxed, at 0 K", "program": "dft", "known_error": "In our tests of r²SCAN on three strongly magnetic metals, the net moment's fall with pressure was within 12% of the measured one in two of them, but three times too small in YFe₂, and in 29 crystals whose d ln m/d ln V was 1 or more, another meta-GGA found no magnetic order in half, and typically differed by a factor of two in the rest."}, "notes": ["The values leave out spin–orbit coupling.", "The remaining notes are on the crystal's structure and ground state.", "r²SCAN binds trivalent Yb too weakly, by about 0.6 eV for each Yb atom beyond its usual error, and divalent YbCl₂ by 0.4, in our tests against measurement. It also puts Yb's filled 4f levels too high, which narrows the gap of a compound of divalent Yb or closes it.", "r²SCAN can give a metal moments that are too large, or that the real one lacks, and can choose the wrong order."], "caution": "The crystal's structure or ground state is in some doubt; see the notes after the results.", "structure": {"cell": {"a": 6.935, "b": 7.127, "c": 9.165, "alpha": 86.99, "beta": 87.95, "gamma": 88.47}, "sites": [["Na", "2i", 0.0333, 0.1053, 0.2174], ["Yb", "2i", 0.4785, 0.6182, 0.2474], ["P", "2i", 0.1501, 0.5366, 0.5281], ["P", "2i", 0.4343, 0.8907, 0.9355], ["S", "2i", 0.1497, 0.533, 0.7482], ["S", "2i", 0.2062, 0.7958, 0.0605], ["S", "2i", 0.2012, 0.7886, 0.427], ["S", "2i", 0.33, 0.3355, 0.4476], ["S", "2i", 0.3572, 0.3161, 0.0636], ["S", "2i", 0.3686, 0.0192, 0.7426]], "relaxed_in": "r²SCAN", "starting_structure": "a measured one from the Crystallography Open Database"}, "values": {"log_moment_slope_with_log_volume": 0.14, "hydrostatic_bulk_modulus_GPa": 26.0}, "ground_state": {"method": "r²SCAN", "program": "dft", "energy_above_hull_meV_per_atom": 0, "magnetic_order": "ferromagnetic", "kind_of_order_is_decided_in_this_method": false}, "notes_on_the_results": {"notes": ["With 2% less and more volume (steps of 0.02 in ln V), and the shape and atoms relaxed, in the same magnetic order, the pressure changes by +0.55 and −0.49 GPa, which is a bulk modulus of 26.0 GPa. Each 1% of volume changes a by 0.38%, b by 0.34% and c by 0.30%, and the angles too.", "The integral of the spin density's size, which is 0.10 μB per atom, changes by −0.31% when squeezed and by +0.26% when stretched, so d ln m/d ln V is 0.14. The net moment changes by −0.002 and +0.001 μB per formula unit.", "The remaining notes are on the crystal's structure and ground state.", "Learned potentials relaxed some other structures of this formula and put them higher, and DFT didn't calculate them, so one may still be lower.", "The magnetic order is undecided, since the lowest states are too close to rank with confidence.", "With an open 4f shell on Yb, the crystal may really have a gap: in our tests r²SCAN left none in NaYbS₂, to which HSE06 gave 2.2 eV."]}, "run_times": {"this_property": ["r²SCAN relaxation in a fixed cell, with its SCF unconverged, 8 runs (20 atoms, 200 k-points, spin-polarised): 6.1 to 7.5 min each on 16 vCPUs (AMD EPYC), summing to 55 min.", "r²SCAN relaxation in a fixed cell, 10 runs (20 atoms, 200 k-points, spin-polarised): from 16 min (7 steps) to 54 min (10 steps) on 32 vCPUs, summing to 5.2 h.", "r²SCAN relaxation in a fixed cell (20 atoms, 200 k-points, spin-polarised, 7 steps): 26 min on 16 vCPUs (AMD EPYC).", "Together these used 189 vCPU-hours."]}}